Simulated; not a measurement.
{"series": "The residual resistivity of amorphous Ir–Ta–N with about 25 at.% N", "what_changes": "the share of Ta, in place of Ir", "about": "These values are gathered from the members' own records, and the series may have further members that aren't given here. A pair of members is compared in the methods that have both. The methods disagree on it if two put it in opposite orders, each by more than any stated margin, and it's otherwise too close to tell if one is within that margin. Signs are counted likewise. A percentage is null where the mean size is within the margin. Agreement between methods doesn't show that they're right.", "quantities": [{"quantity": "the residual resistivity, in µΩ·cm", "methods_and_checks": ["The Kubo–Greenwood formula on plane-wave DFT in VASP, with our own extrapolation from an added scattering rate η to none, in three glasses of about 140 atoms that a learned potential quenched, with their atoms at rest after relaxations by a learned potential and then PBEsol. The cells' scatter leaves a value unsure by several per cent or more, in all the methods alike, so close members' order is unsure. We haven't tested the size of the glass's cell, or the speed of its quench. This method missed its lab check on glasses. r²SCAN (or PBEsol, for one with moments) was off by a factor of 1.5 on average, where our limit for passing is 1.35, against the measured resistivities of 14 amorphous alloys of transition metals with Si, Al or N. It was too low for 12 of them, and sevenfold too low for the richest in Si. It also put two of Ti with Si in the wrong order, among three pairs that differ only in composition. All were of two elements, only one had N, and none had Cu, Ru, Rh, Ir, B, C, O or two transition metals."], "members": [{"member": "15.0 at.% Ta", "note": "Its elements have begun to part, on the scale of the whole cell, so the value may depend on the cell's size.", "r²SCAN": 183.0, "PBEsol": 173.0, "LDA": 171.0}, {"member": "30.0 at.% Ta", "r²SCAN": 249.0, "PBEsol": 232.0, "LDA": 228.0}, {"member": "45.0 at.% Ta", "r²SCAN": 244.0, "PBEsol": 225.0, "LDA": 221.0}], "agreement": {"margin": 10.0, "all methods": {"on_each_member's_sign": {"agree": 3, "disagree": 0}, "on_each_pair's_order": {"agree": 2, "disagree": 0, "too_close_to_tell": 1}}, "PBEsol against r²SCAN": {"on_each_member's_sign": {"agree": 3, "disagree": 0}, "on_each_pair's_order": {"agree": 2, "disagree": 0, "too_close_to_tell": 1}, "mean_difference": -15.3, "mean_absolute_difference_as_percent_of_the_mean_size": 6.8, "mean_absolute_difference_in_changes_between_members_as_percent_of_their_mean_size": 13.6}, "LDA against r²SCAN": {"on_each_member's_sign": {"agree": 3, "disagree": 0}, "on_each_pair's_order": {"agree": 2, "disagree": 0, "too_close_to_tell": 1}, "mean_difference": -18.7, "mean_absolute_difference_as_percent_of_the_mean_size": 8.3, "mean_absolute_difference_in_changes_between_members_as_percent_of_their_mean_size": 16.7}}}]}